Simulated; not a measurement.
{"formula": "YPt2Sn", "space_group": "P6_3/mmc", "property": "electron–phonon coupling and superconductivity", "method": {"name": "Harmonic phonons and their coupling to the electrons by linear response in PBEsol, with spin–orbit coupling, and then the isotropic Eliashberg equations, with an assumed μ* of 0.13, the conventional value (arXiv:cond-mat/9604124), which we take at the phonons' root mean square energy", "program": "dft", "known_error": "In our tests on 11 heavy superconductors it gave 0.4 to 3.4 times the measured transition temperatures, and typically 0.8 times."}, "notes": ["The mesh of phonons stands for a supercell 14 Å wide. The electrons' smearing of 0.4 eV, with which the phonons were calculated, can hide a weak charge-density wave. For the sums over the Fermi surface, the phonons and their coupling were interpolated onto a much denser mesh.", "A transition temperature of zero means that none was found down to 0.1 K.", "It's in PBEsol since the DFT code's linear response in r²SCAN doesn't take spin–orbit coupling."], "caution": "Some of these results are doubtful; see the notes after them.", "values": {"electron_phonon_coupling_lambda": 0.32, "lambda_by_the_element_that_moves": {"Y": 0.06, "Pt": 0.19, "Sn": 0.08}, "three_lowest_branches_share_of_lambda_percent": 16, "most_strongly_coupled_share_of_the_zone_that_gives_half_of_lambda_percent": 45, "superconducting_temperature_K": 0.0, "superconducting_temperature_at_other_mu_star_K": {"0.10": 0.12, "0.16": 0}, "superconducting_temperature_anisotropic_K": 0.0, "sommerfeld_coefficient_with_phonon_enhancement_mJ_per_K2_per_mol_of_formula_units": 5.9, "states_of_both_spins_at_fermi_level_per_eV_per_atom": 0.48, "plasma_energy_eV": 4.4, "root_mean_square_fermi_speed_1e6_m_per_s": 0.55, "coupling_weighted_logarithmic_mean_phonon_energy_meV": 12, "coupling_weighted_root_mean_square_phonon_energy_meV": 14, "lambda_times_mean_square_phonon_energy_meV2": 61, "phonon_energy_below_which_half_of_lambda_lies_meV": 11, "highest_phonon_energy_meV": 24}, "structure": {"cell": {"a": 4.526, "c": 9.097}, "sites": [["Y", "2c", "1/3", "2/3", 0.25], ["Pt", "4f", "1/3", "2/3", 0.5882], ["Sn", "2a", 0, 0, 0]], "relaxed_in": "r²SCAN", "starting_structure": "a calculated one from the Materials Project"}, "ground_state": {"method": "r²SCAN", "program": "dft", "energy_above_hull_meV_per_atom": 0, "magnetic_order": "none"}, "notes_on_the_results": {"notes": ["The values aren't for the structure given, but for the one to which it relaxes again in PBEsol without spin–orbit coupling, where its volume is 2.2% smaller.", "The density of states is averaged over much less than 0.1 eV, and a mean over that range differs from it.", "With an eighth of the points on the mesh for the Fermi surface, λ comes out 2% higher. The full mesh's density of states is within 3% of the converged one. The phonons' own mesh wasn't refined. At q = (0.5, 0, 0) and q = (0.5, 0, 0.5) in the reciprocal axes of the cell that is given, where a distortion would double the primitive cell, the phonons are merely interpolated, so an instability there could be missed.", "The remaining notes are on the crystal's structure and ground state.", "Learned potentials relaxed some other structures of this formula and put them higher, and DFT didn't calculate them, so one may still be lower."]}, "run_times": {"this_property": ["PBEsol single point, 2 runs (8 atoms): 6 s (75 k-points) and 10 s (726 k-points) on 4 vCPUs (AMD EPYC).", "PBEsol relaxation (8 atoms, 256 k-points, 5 steps): 13 s on 4 vCPUs (AMD EPYC).", "PBEsol+SOC DFPT electron–phonon coupling with its ground state, Boltzmann resistivity and Eliashberg equations (8 atoms, 144 k-points, 18-point q-mesh, 3,888-point fine k- and q-mesh): 3.8 h on 60 vCPUs (Intel Xeon).", "Together these used 227 vCPU-hours."]}}